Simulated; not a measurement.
{"material": "amorphous Nb₂O₅ on monolayer MoS₂", "family": "amorphous insulators on monolayer channels", "design": {"channel": "MoS2", "host": "Nb", "guest": null, "share": 0.3, "nitrogen": 0}, "what": "one periodic stack of amorphous Nb₂O₅ and monolayer MoS₂, with two interfaces", "formula": "Mo12Nb32H8O84S24", "method": "A stack is periodic, with one perfect trigonal prismatic sheet of 12 formula units between the two faces of a film of the insulator. The film was melted and quenched alone by the learned potential PET-MAD, with every mass set to 25 u, and four hydrogens on each face, which extra anions balance (two H₂O in an oxide). Restraints kept it within 21 Å, the anions apart, and each hydrogen on an anion near its face. That potential, with D3's dispersion, laid the sheet on the film and set the stack's height. Then r²SCAN+rVV10 relaxed its atoms for up to about eight steps at Γ, and r²SCAN at one other k-point lined up the sheet and the film's middle by the potentials at their atoms. The insulator's edges are medians over 6 cells of the glass alone, which PET-MAD quenched and r²SCAN relaxed. They are from PBE0 with 1/ε∞ of exact exchange, in one snapshot of PET-MAD's zero-point and 300 K vibrations. The sheet is cut from the 2H crystal, as r²SCAN+rVV10 relaxes that. Its edges are the free sheet's in HSE06, each moved as spin–orbit coupling moves r²SCAN's. The code is our DFT code, but for the crystal, the spin–orbit shifts and the glass's ε∞, which are VASP's.", "check_against_measurements": {"summary": "This method failed its check, against 20 barriers for holes by photoemission on MoS₂ and WS₂ of one or more layers. A change of insulator was 1.31 eV off (root mean square), where 0.5 was allowed and predicting no change gives 1.28. The values were 1.0 eV off, and the worst, one each of TiO₂ and ZnO, 2.5 eV. Three changes of channel on silica were 0.95 eV off, against 0.57. Six conduction edges by internal photoemission were from 0.4 eV too low to 1.4 eV too high. These figures are from before hydrogen was tethered to the anions in the melt. The channel's gap, which the barrier for electrons subtracts, is unchecked, as are the density, the permittivity and the bonds.", "properties": {}}, "caveats": ["The barriers rest on the dipoles of the film's faces, which the potential and the assumed amount of hydrogen set, and the standard errors leave that out. The potential feels no long-range field, and nothing keeps a film unpolarised. So a stack's barriers are for the film's middle, between faces whose own can differ by 2 eV. An insulator that is grown on a sheet may meet it quite differently, and its screening of the sheet's gap isn't included.", "A stack has a gap if r²SCAN gives it over 0.3 eV at its one k-point. The others are averaged in, and the mean is unsound if they are the majority.", "By our own rule, a cell is partly crystallised if its cations' strongest Bragg peak is over half a perfect crystal's. Glassy ones have 0.15 to 0.4 of it, and some lie between.", "The hybrid's gaps of these glasses can miss those of real films by about 2 eV either way. Silica's is 9.9 eV against a measured 8.9 (Afanas'ev and Stesmans, 2000).", "The quick quench leaves defects in some films, such as molecules of water, or silicon with under four anions."], "this_stack": {"electron_barrier_ev": 0.213, "hole_barrier_ev": 2.967, "r2scan_gap_at_one_k_point_ev": 1.175}, "mean_of_all_stacks": {"electron_barrier_ev": 0.379, "hole_barrier_ev": 2.801, "percent_with_a_gap": 100.0}, "partly_crystallised": false, "strongest_bragg_peak_of_the_cations": 0.256, "closest_pair_across_without_hydrogen": {"atoms": "S–O", "angstrom": 2.96}, "hydrogens_on_no_anion": 0, "oxygens_with_two_or_more_hydrogens": 2, "quench_ps": 14.4, "structure_from_learned_potential": {"lattice_angstrom": [[11.0, 0.0, 0.0], [-5.5, 9.526, 0.0], [0.0, 0.0, 25.578]], "sites_fractional": [["Mo", 0.1682, 0.6589, 0.0534], ["S", 0.835, 0.3259, 0.9937], ["S", 0.8343, 0.327, 0.1151], ["Mo", 0.3353, 0.9927, 0.0536], ["S", 0.0012, 0.6592, 0.9928], ["S", 0.0024, 0.6603, 0.1144], ["Mo", 0.169, 0.1598, 0.0542], ["S", 0.8343, 0.8266, 0.9935], ["S", 0.8358, 0.8259, 0.1152], ["Mo", 0.3359, 0.4926, 0.0543], ["S", 0.9999, 0.1588, 0.9953], ["S", 0.0021, 0.1598, 0.1155], ["Mo", 0.5021, 0.8255, 0.054], ["S", 0.1683, 0.4914, 0.9933], ["S", 0.169, 0.494, 0.1149], ["Mo", 0.503, 0.3267, 0.0542], ["S", 0.1684, 0.9936, 0.9928], ["S", 0.1682, 0.9931, 0.1142], ["Mo", 0.6693, 0.659, 0.0546], ["S", 0.3364, 0.3266, 0.9935], ["S", 0.3361, 0.3264, 0.1149], ["Mo", 0.8337, 0.9919, 0.055], ["S", 0.5038, 0.6588, 0.994], ["S", 0.5023, 0.6596, 0.1152], ["Mo", 0.668, 0.1595, 0.0544], ["S", 0.3356, 0.8254, 0.9927], ["S", 0.3351, 0.8252, 0.1138], ["Mo", 0.835, 0.4932, 0.054], ["S", 0.503, 0.1605, 0.9934], ["S", 0.5012, 0.1593, 0.1149], ["Mo", 0.0017, 0.8262, 0.0536], ["S", 0.6689, 0.4933, 0.9934], ["S", 0.6692, 0.4928, 0.1151], ["Mo", 0.0013, 0.3264, 0.0547], ["S", 0.6684, 0.9931, 0.9938], ["S", 0.6669, 0.9929, 0.1153], ["O", 0.561, 0.5245, 0.5521], ["Nb", 0.4889, 0.4598, 0.7494], ["Nb", 0.2192, 0.1493, 0.3507], ["O", 0.2939, 0.756, 0.4754], ["O", 0.1433, 0.5889, 0.852], ["O", 0.5201, 0.9575, 0.5818], ["O", 0.054, 0.2041, 0.7055], ["O", 0.0226, 0.3518, 0.5986], ["O", 0.6936, 0.2154, 0.6068], ["O", 0.9093, 0.5211, 0.6145], ["Nb", 0.8516, 0.2382, 0.4506], ["O", 0.8433, 0.0727, 0.8851], ["Nb", 0.8959, 0.9421, 0.5804], ["O", 0.4282, 0.8855, 0.2958], ["O", 0.4438, 0.0404, 0.4891], ["Nb", 0.1027, 0.8475, 0.7226], ["Nb", 0.6354, 0.0079, 0.6503], ["O", 0.4997, 0.1274, 0.2985], ["O", 0.3603, 0.3746, 0.8061], ["Nb", 0.873, 0.0936, 0.7434], ["Nb", 0.5915, 0.8007, 0.7487], ["Nb", 0.5818, 0.6016, 0.6201], ["O", 0.2867, 0.9346, 0.209], ["O", 0.235, 0.5473, 0.5311], ["Nb", 0.9939, 0.749, 0.359], ["O", 0.7528, 0.7573, 0.6116], ["O", 0.5484, 0.7745, 0.5106], ["Nb", 0.8539, 0.9549, 0.3579], ["O", 0.2682, 0.1, 0.8287], ["Nb", 0.3783, 0.7277, 0.5526], ["Nb", 0.5497, 0.2559, 0.6486], ["Nb", 0.0834, 0.4968, 0.7821], ["O", 0.8672, 0.5771, 0.3502], ["O", 0.4568, 0.9386, 0.3942], ["O", 0.291, 0.364, 0.5001], ["O", 0.7709, 0.2929, 0.3056], ["O", 0.7761, 0.0036, 0.5959], ["O", 0.0234, 0.6046, 0.5152], ["O", 0.1742, 0.1784, 0.4284], ["Nb", 0.1021, 0.5509, 0.4608], ["O", 0.04, 0.0356, 0.6266], ["O", 0.7226, 0.0021, 0.325], ["O", 0.0901, 0.7754, 0.6591], ["Nb", 0.3065, 0.9137, 0.4419], ["O", 0.0436, 0.1251, 0.5308], ["Nb", 0.378, 0.0213, 0.811], ["O", 0.3319, 0.8836, 0.863], ["Nb", 0.0443, 0.6926, 0.5834], ["Nb", 0.6969, 0.3125, 0.7645], ["O", 0.7528, 0.9264, 0.7883], ["O", 0.8505, 0.8897, 0.5019], ["O", 0.4873, 0.8595, 0.7922], ["O", 0.5641, 0.1699, 0.8132], ["O", 0.3339, 0.3644, 0.7041], ["O", 0.0358, 0.109, 0.3353], ["Nb", 0.6677, 0.7375, 0.4697], ["Nb", 0.1763, 0.2169, 0.8232], ["O", 0.1223, 0.2124, 0.8919], ["O", 0.1146, 0.7292, 0.4114], ["Nb", 0.1948, 0.1903, 0.67], ["Nb", 0.6114, 0.4133, 0.5028], ["O", 0.2774, 0.6181, 0.7698], ["O", 0.7303, 0.6018, 0.4746], ["O", 0.6788, 0.4893, 0.7826], ["O", 0.1629, 0.0404, 0.7172], ["O", 0.0961, 0.3446, 0.8017], ["O", 0.694, 0.1844, 0.3983], ["Nb", 0.5981, 0.1332, 0.5384], ["Nb", 0.8741, 0.6415, 0.7973], ["O", 0.4361, 0.6528, 0.6053], ["O", 0.1192, 0.7992, 0.3001], ["O", 0.5489, 0.6399, 0.791], ["O", 0.0142, 0.0844, 0.7922], ["O", 0.5177, 0.2944, 0.7318], ["O", 0.7074, 0.8404, 0.4088], ["O", 0.3603, 0.1647, 0.6452], ["O", 0.8852, 0.7052, 0.8592], ["O", 0.7193, 0.3212, 0.4941], ["O", 0.2379, 0.3075, 0.6056], ["O", 0.7346, 0.1069, 0.5031], ["O", 0.826, 0.173, 0.6752], ["O", 0.9704, 0.8953, 0.4086], ["O", 0.7539, 0.3633, 0.6953], ["O", 0.5291, 0.2649, 0.5612], ["O", 0.5016, 0.5877, 0.4325], ["O", 0.5589, 0.6257, 0.6985], ["O", 0.4301, 0.6583, 0.8804], ["Nb", 0.2916, 0.9544, 0.2752], ["O", 0.8696, 0.8242, 0.3204], ["O", 0.9849, 0.8117, 0.5661], ["O", 0.1717, 0.9564, 0.4815], ["O", 0.255, 0.1091, 0.2821], ["O", 0.0665, 0.6904, 0.7719], ["Nb", 0.3418, 0.4165, 0.4292], ["O", 0.9025, 0.1167, 0.4215], ["O", 0.6015, 0.4499, 0.6455], ["O", 0.2236, 0.4917, 0.4219], ["Nb", 0.5954, 0.0588, 0.3472], ["O", 0.4841, 0.3409, 0.452], ["O", 0.0159, 0.3471, 0.4938], ["O", 0.0329, 0.4563, 0.7067], ["O", 0.2984, 0.9251, 0.7511], ["Nb", 0.9136, 0.366, 0.6506], ["O", 0.5077, 0.8442, 0.6856], ["O", 0.9463, 0.4353, 0.4197], ["O", 0.7502, 0.9385, 0.6967], ["O", 0.8755, 0.4501, 0.7992], ["O", 0.9136, 0.787, 0.7462], ["O", 0.2446, 0.7712, 0.5805], ["O", 0.7969, 0.1965, 0.7715], ["O", 0.2615, 0.0125, 0.3789], ["O", 0.558, 0.1042, 0.6882], ["Nb", 0.333, 0.717, 0.8368], ["Nb", 0.0516, 0.0215, 0.4683], ["Nb", 0.151, 0.3325, 0.5493], ["O", 0.3434, 0.3407, 0.3583], ["H", 0.8104, 0.3747, 0.3286], ["H", 0.8424, 0.3113, 0.2801], ["H", 0.3931, 0.7919, 0.309], ["H", 0.5419, 0.2259, 0.2905], ["H", 0.8041, 0.1303, 0.8748], ["H", 0.4941, 0.6364, 0.8613], ["H", 0.8162, 0.005, 0.8565], ["H", 0.0168, 0.1613, 0.8947]]}, "structure_after_r2scan": {"lattice_angstrom": [[11.0, 0.0, 0.0], [-5.5, 9.526, 0.0], [0.0, 0.0, 25.578]], "sites_fractional": [["Mo", 0.1432, 0.5922, 0.0501], ["S", 0.8106, 0.2593, 0.9889], ["S", 0.8097, 0.2586, 0.111], ["Mo", 0.3097, 0.9253, 0.0497], ["S", 0.9767, 0.5922, 0.9887], ["S", 0.9766, 0.5926, 0.111], ["Mo", 0.1436, 0.0918, 0.0502], ["S", 0.8088, 0.7586, 0.9891], ["S", 0.8105, 0.7585, 0.1115], ["Mo", 0.3099, 0.425, 0.0505], ["S", 0.9756, 0.0899, 0.9904], ["S", 0.9768, 0.092, 0.1115], ["Mo", 0.4763, 0.7583, 0.0503], ["S", 0.1437, 0.4259, 0.9893], ["S", 0.1431, 0.4256, 0.1113], ["Mo", 0.4771, 0.2588, 0.0501], ["S", 0.1431, 0.9256, 0.9885], ["S", 0.1427, 0.9247, 0.1106], ["Mo", 0.6435, 0.5919, 0.0506], ["S", 0.3106, 0.2589, 0.9893], ["S", 0.3104, 0.2582, 0.1114], ["Mo", 0.809, 0.9245, 0.0507], ["S", 0.4769, 0.591, 0.9899], ["S", 0.4765, 0.5919, 0.1116], ["Mo", 0.6433, 0.0918, 0.0497], ["S", 0.3099, 0.758, 0.9889], ["S", 0.3096, 0.7591, 0.1111], ["Mo", 0.8102, 0.4257, 0.05], ["S", 0.4767, 0.0923, 0.9886], ["S", 0.477, 0.0919, 0.1106], ["Mo", 0.9764, 0.7589, 0.0497], ["S", 0.6436, 0.426, 0.989], ["S", 0.6437, 0.4249, 0.1113], ["Mo", 0.9768, 0.2587, 0.0502], ["S", 0.6428, 0.9241, 0.9891], ["S", 0.6423, 0.9255, 0.1114], ["O", 0.5703, 0.544, 0.553], ["Nb", 0.494, 0.479, 0.7512], ["Nb", 0.2283, 0.1677, 0.35], ["O", 0.3047, 0.7769, 0.4773], ["O", 0.1512, 0.6092, 0.8544], ["O", 0.5282, 0.9731, 0.5827], ["O", 0.0629, 0.2258, 0.7067], ["O", 0.0365, 0.3746, 0.6017], ["O", 0.6976, 0.2295, 0.608], ["O", 0.9163, 0.5397, 0.6155], ["Nb", 0.8619, 0.255, 0.4529], ["O", 0.8392, 0.101, 0.8839], ["Nb", 0.9038, 0.9623, 0.581], ["O", 0.4446, 0.9119, 0.2962], ["O", 0.4465, 0.0563, 0.4925], ["Nb", 0.1101, 0.8668, 0.7246], ["Nb", 0.6453, 0.0285, 0.6517], ["O", 0.4988, 0.1511, 0.3064], ["O", 0.364, 0.3947, 0.8067], ["Nb", 0.881, 0.1163, 0.7451], ["Nb", 0.5989, 0.8214, 0.7493], ["Nb", 0.5887, 0.6206, 0.6215], ["O", 0.2975, 0.9478, 0.2104], ["O", 0.2438, 0.5668, 0.533], ["Nb", 0.0033, 0.7677, 0.3604], ["O", 0.7583, 0.7776, 0.6129], ["O", 0.5555, 0.7923, 0.5109], ["Nb", 0.8613, 0.9705, 0.3586], ["O", 0.2728, 0.1236, 0.8337], ["Nb", 0.3891, 0.7514, 0.5535], ["Nb", 0.5573, 0.2747, 0.6497], ["Nb", 0.09, 0.5198, 0.7857], ["O", 0.8783, 0.5951, 0.3533], ["O", 0.4652, 0.9662, 0.3959], ["O", 0.2991, 0.3817, 0.501], ["O", 0.769, 0.3008, 0.3021], ["O", 0.7863, 0.026, 0.597], ["O", 0.0334, 0.6241, 0.5176], ["O", 0.1836, 0.2002, 0.4288], ["Nb", 0.1124, 0.5716, 0.4636], ["O", 0.0486, 0.0572, 0.6274], ["O", 0.7315, 0.0215, 0.3271], ["O", 0.1001, 0.7936, 0.6611], ["Nb", 0.3101, 0.9324, 0.4431], ["O", 0.0526, 0.1446, 0.5317], ["Nb", 0.3825, 0.0455, 0.8166], ["O", 0.3421, 0.905, 0.8664], ["Nb", 0.0527, 0.7135, 0.5861], ["Nb", 0.7013, 0.332, 0.7662], ["O", 0.7603, 0.9491, 0.7892], ["O", 0.8567, 0.9087, 0.5035], ["O", 0.4952, 0.8768, 0.7935], ["O", 0.5708, 0.1916, 0.8155], ["O", 0.3422, 0.384, 0.7039], ["O", 0.0431, 0.1262, 0.3373], ["Nb", 0.6757, 0.7548, 0.4707], ["Nb", 0.1787, 0.2378, 0.826], ["O", 0.118, 0.2369, 0.8929], ["O", 0.1249, 0.7504, 0.4144], ["Nb", 0.202, 0.2091, 0.6715], ["Nb", 0.6199, 0.4327, 0.5041], ["O", 0.2827, 0.6413, 0.7718], ["O", 0.7405, 0.6214, 0.4759], ["O", 0.6827, 0.5083, 0.7834], ["O", 0.1733, 0.0614, 0.7185], ["O", 0.1, 0.3642, 0.8015], ["O", 0.7113, 0.2059, 0.3989], ["Nb", 0.6043, 0.1513, 0.5392], ["Nb", 0.8777, 0.6627, 0.7978], ["O", 0.444, 0.6717, 0.6055], ["O", 0.1284, 0.815, 0.3021], ["O", 0.5583, 0.66, 0.7916], ["O", 0.0211, 0.104, 0.7936], ["O", 0.5238, 0.3129, 0.7327], ["O", 0.7153, 0.8572, 0.4097], ["O", 0.3688, 0.1824, 0.6462], ["O", 0.8926, 0.7284, 0.8593], ["O", 0.7265, 0.3377, 0.496], ["O", 0.2487, 0.3267, 0.6062], ["O", 0.7403, 0.1228, 0.5039], ["O", 0.8354, 0.194, 0.6764], ["O", 0.9764, 0.911, 0.4098], ["O", 0.7609, 0.3816, 0.6966], ["O", 0.5375, 0.2841, 0.5624], ["O", 0.5121, 0.6048, 0.4327], ["O", 0.5639, 0.6438, 0.6992], ["O", 0.4432, 0.6803, 0.8803], ["Nb", 0.2993, 0.9705, 0.276], ["O", 0.8772, 0.84, 0.3213], ["O", 0.9931, 0.832, 0.5681], ["O", 0.1773, 0.9784, 0.4815], ["O", 0.2577, 0.1233, 0.2818], ["O", 0.072, 0.7121, 0.7741], ["Nb", 0.3505, 0.4341, 0.43], ["O", 0.9146, 0.1308, 0.4255], ["O", 0.6104, 0.4692, 0.6464], ["O", 0.2337, 0.512, 0.4248], ["Nb", 0.6049, 0.0811, 0.3484], ["O", 0.4933, 0.3595, 0.453], ["O", 0.0225, 0.3649, 0.4971], ["O", 0.0418, 0.481, 0.7084], ["O", 0.3031, 0.9468, 0.7574], ["Nb", 0.9248, 0.3887, 0.6533], ["O", 0.5151, 0.8619, 0.6863], ["O", 0.9568, 0.4536, 0.4224], ["O", 0.7585, 0.9598, 0.6977], ["O", 0.8805, 0.4723, 0.8], ["O", 0.9214, 0.8094, 0.7461], ["O", 0.2523, 0.791, 0.5817], ["O", 0.8036, 0.2186, 0.7724], ["O", 0.2646, 0.0295, 0.38], ["O", 0.566, 0.1221, 0.6899], ["Nb", 0.3426, 0.7392, 0.8395], ["Nb", 0.057, 0.0449, 0.4679], ["Nb", 0.1615, 0.3543, 0.5508], ["O", 0.3514, 0.3598, 0.359], ["H", 0.8119, 0.3845, 0.3242], ["H", 0.842, 0.3076, 0.2793], ["H", 0.4225, 0.8156, 0.2932], ["H", 0.5498, 0.2399, 0.2882], ["H", 0.7982, 0.1584, 0.8759], ["H", 0.5068, 0.6602, 0.8595], ["H", 0.807, 0.0314, 0.8558], ["H", 0.0119, 0.1846, 0.8953]]}, "definitions": "The barrier for holes is the channel's valence edge less the insulator's, and that for electrons is the insulator's conduction edge less the channel's. By our own rule, the glass's valence edge passes over one filled level for every 20 anions, which in oxides usually puts it 0.2 to 0.7 eV under the highest, and with nitrogen can put it further. Its conduction edge passes over up to as many empty levels that are spread over fewer than ten atoms.", "run_times": ["r²SCAN and HSE06 on the channel in our DFT code, 2 runs (3 to 12 atoms): 8 to 30 s each on 16 vCPUs (AMD EPYC, Intel Xeon).", "melt, quench and vibrations of the glass with PET-MAD, 6 runs (98 atoms): 1,696 to 1,790 s each on 4 vCPUs (Intel Xeon).", "r²SCAN relaxation of the glass in our DFT code, 6 runs (98 atoms): 217 to 749 s each on 16 vCPUs (AMD EPYC, Intel Xeon).", "levels of the glass in our DFT code, once with HSE06 and twice with dielectric-dependent PBE0, 6 runs (98 atoms): 242 to 459 s each on 16 vCPUs (AMD EPYC).", "melt and quench of the film with PET-MAD, 16 runs (124 atoms): 790 to 2,065 s each on 4 vCPUs (AMD EPYC, Intel Xeon).", "relaxation of the sheet on the film with PET-MAD and D3, 16 runs (160 atoms): 297 to 2,039 s each on 4 vCPUs (AMD EPYC, Intel Xeon).", "r²SCAN+rVV10 relaxation of the stack in our DFT code, 16 runs (160 atoms): 59 to 132 s each on 16 vCPUs (AMD EPYC, Intel Xeon)."]}